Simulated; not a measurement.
{"formula": "AgScCl4", "space_group": "C2/m", "property": "relaxed structure and formation energy", "method": {"name": "r²SCAN+rVV10", "program": "dft", "known_error": "On layered crystals in our tests, it missed measured formation enthalpies by 0.08 eV per atom and volumes by 1.9% on average. Its competing phases and elements may have used any of our builds. Put on one zero, their energies agreed within 0.13 meV per atom in nine of ten, but about one magnetic run in fifty ended in another state."}, "notes": ["The hull is built from a list of measured and predicted phases of these elements, in the same method. Most of those were relaxed by a learned potential and then loosely by DFT, which in a few left the potential's cell as it was.", "In our tests the cohesive energies of 22 transition metals missed by 0.4 eV per atom on average, and a compound carries its elements' errors in proportion.", "A label such as Cl1 counts that element's sites, in the structure's order.", "Our list of phases has no other structure of this formula, so none was compared.", "r²SCAN+rVV10 puts Cu's and Ag's filled d levels too high, so such a compound's gap is typically 1 to 2 eV too narrow, and can close."], "structure": {"cell": {"a": 13.132, "b": 3.73, "c": 6.973, "beta": 121.66}, "sites": [["Ag", "2a", 0, 0, 0], ["Sc", "2d", 0, 0.5, 0.5], ["Cl", "4i", 0.1322, 0, 0.5062], ["Cl", "4i", 0.3863, 0, 0.0873]], "relaxed_in": "r²SCAN+rVV10", "before_relaxation": {"source": "a calculated one from the Alexandria database", "space_group": "C2/m", "cell": {"a": 14.019, "b": 3.769, "c": 7.287, "beta": 119.43}, "sites": [["Ag", "2a", 0, 0, 0], ["Sc", "2d", 0, 0.5, 0.5], ["Cl", "4i", 0.1238, 0, 0.5072], ["Cl", "4i", 0.4026, 0, 0.1095]]}}, "values": {"formation_energy_eV_per_atom": -1.859, "energy_above_hull_meV_per_atom": 39, "cohesive_energy_eV_per_atom": 3.96, "band_gap_eV": 1.97, "gap_is_direct": true, "least_direct_gap_eV": 1.97, "density_g_per_cm3": 3.37, "volume_Å3_per_atom": 24.23, "magnetic_order": "none", "dimensions_of_bonding": 2, "is_polar": false, "nearest_neighbours_Å": {"Sc–Cl": 2.45, "Ag–Cl": 2.65}, "neighbours": {"Ag": "6 Cl (4 at 2.65 and 2 at 3.01 Å) [AgCl₆ octahedron, uneven bonds, angles 77 to 103°]", "Sc": "6 Cl (2 at 2.45 and 4 at 2.53 Å) [ScCl₆ octahedron, angles 85 to 95°]", "Cl1": "2 Sc at 2.53 Å (95° apart) and 1 Ag at 3.01 Å", "Cl2": "1 Sc at 2.45 Å and 2 Ag at 2.65 Å"}, "shortest_distances_of_other_pairs_Å": {"Ag–Ag": 3.73, "Sc–Sc": 3.73, "Ag–Sc": 3.95}, "lowest_mixture_of_other_formulas": [{"formula": "ScCl3", "space_group": "R-3", "share_of_atoms": 0.667, "formation_energy_eV_per_atom": -2.51, "structure_is_from": "the Materials Project"}, {"formula": "AgCl", "space_group": "Fm-3m", "share_of_atoms": 0.333, "formation_energy_eV_per_atom": -0.673, "structure_is_from": "the Materials Project"}], "energy_above_that_mixture_meV_per_atom": 39}, "notes_on_the_results": {"notes": ["DFT reaches this structure both by itself and after a learned potential has taken the relaxation's first steps. No distortion of lower symmetry was looked for, except any that an order of spins or orbitals brings, so the crystal may be unstable against one.", "Through its 6 Cl, Ag shares edges with 2 Ag and 4 Sc. Through its 6 Cl, Sc shares edges with 4 Ag and 2 Sc.", "The strongest bonds, judged by their lengths, form layers, and the shortest contact between those is Cl–Cl at 3.63 Å.", "The formation energy is relative to fcc Ag, hcp Sc (ferromagnetic in r²SCAN+rVV10, unlike the real metal; the moments lower that metal by about 40 meV per Sc atom) and Cl₂ molecules.", "No moments survive from a start with parallel spins.", "The band gap is direct, at the zone-boundary point k = (1, 0, −0.5). Here k is in the reciprocal axes of the conventional cell."]}, "run_times": {"relaxation_and_ground_state": ["The learned potential PET-MAD, first guess at the structure, which DFT may not use (6 atoms): 14 s on 4 vCPUs (AMD EPYC).", "r²SCAN+rVV10 single point, 2 runs (6 atoms, 60 k-points, spin-polarised): 9 to 14 s each on 4 vCPUs (Intel Xeon).", "r²SCAN+rVV10 relaxation, 4 runs (6 atoms): from 9 s (72 k-points, 2 steps) to 18 s (60 k-points, 9 steps) on 4 vCPUs (Intel Xeon), summing to 53 s.", "r²SCAN+rVV10 relaxation (6 atoms, 300 k-points, 2 steps): 6 s on 16 vCPUs (AMD EPYC).", "r²SCAN+rVV10 single point with band energies, 3 runs (6 atoms, 72 k-points): from 10 s (bands at 53 k-points) to 16 s (bands at 133 k-points) on 4 vCPUs (Intel Xeon), summing to 39 s.", "Together these used 10 vCPU-minutes."]}}